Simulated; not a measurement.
{"formula": "HfV2O7", "space_group": "Pa-3", "property": "point defect", "of": {"defect": "interstitial Hf"}, "method": {"name": "r²SCAN supercell at one k-point, searched from several starting structures in PBEsol, corrected for its size, and set against HSE06's band edges", "program": "VASP 6.6.1, with our DFT code for the band edges and the permittivity, and pydefect 0.10.1 for the correction", "known_error": "This sort of defect wasn't checked systematically, but donors' levels deeper than 0.1 eV were 0.4 eV from measured ones on average, and anion vacancies' 0.6 eV; formation energies were 0.5 eV off for Schottky and Frenkel pairs, nearly all in halides, and a like calculation of neutral oxygen vacancies was 0.8 eV off."}, "notes": ["Where Hf has a partly filled d or f shell, its levels are less sure, since r²SCAN misplaces such a shell.", "The remaining notes are on the crystal's structure and ground state.", "In our tests on thirteen oxides of pentavalent V, the gap in r²SCAN was from 13% narrower than the measured one to 30% wider, and more often wider."], "caution": "Some of these results are doubtful; see the notes after them.", "values": {"host_band_gap_eV": 4.14, "stable_charges": [4, 3, 2, 1, 0], "further_charges_may_be_stable": true, "transition_levels": [{"charges": "+4/+3", "above_valence_band_eV": 2.33, "below_conduction_band_eV": 1.81}, {"charges": "+3/+2", "above_valence_band_eV": 2.71, "below_conduction_band_eV": 1.43}, {"charges": "+2/+1", "above_valence_band_eV": 3.02, "below_conduction_band_eV": 1.13}, {"charges": "+1/0", "above_valence_band_eV": null, "below_conduction_band_eV": null}], "formation_energy_with_fermi_level_at_valence_band_top_eV": {"+4": -7.67, "+3": -5.33, "+2": -2.62, "+1": 0.4, "0": null}, "formation_energy_with_fermi_level_in_mid_gap_eV": 0.62, "growth_for_these_energies": {"favours_the_defect": "most", "chemical_potentials_from_elements_at_0_K_eV": {"Hf": -7.43}, "in_equilibrium_with": ["solid HfO₂ from the Materials Project", "solid V₉O₁₇"]}, "opposite_growth": {"chemical_potentials_from_elements_at_0_K_eV": {"Hf": -9.62}, "in_equilibrium_with": ["O₂ gas at 1000 K and 1 bar", "solid V₂O₅ from our own calculations"], "adds_to_formation_energy_eV": 2.19}, "unpaired_electrons": {"+4": 0, "+3": 1, "+2": 2, "+1": 3}, "capture_of_a_carrier": {"charge_before": 3, "captures": "hole", "zero_phonon_line_eV": 2.33, "relaxation_energy_eV": 0.82, "mean_phonon_energy_meV": 87, "huang_rhys_factor": 9.4, "classical_barrier_to_nonradiative_capture_eV": 0.7, "emission_peak_if_radiative_eV": 1.51, "emission_width_at_300_K_eV": 0.65}}, "structure": {"cell": {"a": 8.874}, "sites": [["Hf", "4a", 0, 0, 0], ["V", "8c", 0.3854, 0.3854, 0.3854], ["O", "4b", 0.5, 0.5, 0.5], ["O", "24d", 0.0634, 0.7039, 0.4078]], "relaxed_in": "r²SCAN", "starting_structure": "a calculated one from the Materials Project"}, "ground_state": {"method": "r²SCAN", "program": "our DFT code", "energy_above_hull_meV_per_atom": 0, "magnetic_order": "none"}, "notes_on_the_results": {"notes": ["Charges from +4 to 0 were calculated, in a supercell of 80 atoms whose images lie 12.6 Å apart. There, at one mean-value k-point, away from Γ, VASP relaxed 19 defect structures with PBEsol, and then, with r²SCAN, the best at each charge that the defect held. A relaxation stops, often at its first step in the second functional, once it is predicted to gain under 4 meV more in the first or 8 meV in the second, and that gain is counted. One that runs out of steps may have up to 50 meV left. The size correction (after Kumagai and Oba) uses a static permittivity of 14.4.", "Aligned by the mean electrostatic potential, HSE06's valence-band top lies 0.68 eV below r²SCAN's, and its conduction-band bottom 0.47 eV above r²SCAN's, whose gap is 3.00 eV with the supercell's settings. These values leave out spin–orbit coupling, which hardly changes the ground state's gap. Unless it is said below, a deep level stays put while those edges move, so its depth changes by that edge's shift.", "The level (+1/0) isn't given: a further electron may well be held like the one before it, but this method can't show how deeply. It isn't known whether the defect can turn negative.", "At a charge of +4, it has 6 O at 1.97 to 2.18 Å. At a charge of +3, with one unpaired electron and 81% of the atoms' spin on two V, it has 6 O at 1.99 to 2.23 Å. At a charge of +2, with two unpaired electrons and 83% of the atoms' spin on three V, it has 6 O at 2.01 to 2.16 Å. At a charge of +1, with three unpaired electrons and 84% of the atoms' spin on three V, it has 6 O at 2.03 to 2.16 Å.", "From its element at 0 K, whatever else that would form, it costs 7.43 eV less.", "At a charge of +3 the defect can capture a hole from the valence-band top, which frees 2.33 eV. The atoms then move, by 1.7 amu^½ Å in mass-weighted distance, and give 0.82 eV to phonons, so the emission peaks at 1.51 eV. Of that relaxation, 0.41 eV is the correction for the cell's size, mostly for the ions' polarisation beyond it. The motion and its forces are only those within the cell. By the forces that set off that motion, the phonons' mean energy is 87 meV, and so the Huang–Rhys factor is 9.4. That makes the band 0.63 eV wide at half its height in the cold, and 0.65 eV at 300 K. The two states' parabolas cross 0.70 eV up, which is the classical barrier to capture without light. Any error in HSE06's gap passes into these energies. Stiff modes rule the phonons' mean energy, so the Huang–Rhys factor is a lower bound. This isn't the light of a transition within Hf's own d or f shells, which wasn't calculated. The hole is taken from its band's edge, though by this method it first traps itself in this crystal, by 0.54 eV, which would lower the zero-phonon line by as much. In our tests in GaN, this method's emission peaks were 0.15 to 0.9 eV too low.", "These further numbers aren't settled. By r²SCAN's own states, at +4, +3, +2, +1 and 0, (+1/0) lies 1.02 eV inside the conduction band. A carrier in a wide orbital is counted from its band edge there, and moves with it from r²SCAN to HSE06. The energy of so spread an electron depends on the cell. At its one k-point, the perfect crystal's lowest empty level lies 0.12 eV above the conduction-band bottom.", "These numbers aren't settled, and are only for information. With the Fermi level at the valence-band top, the formation energy came out at 4.47 eV or less at a charge of 0. A bound isn't a run's energy, but that of the next charge with a weakly bound carrier added.", "O₂ is taken as no richer than at 1000 K and 1 bar, and all else is at 0 K. With the Fermi level less than 1.92 eV above the valence-band top its energy is below zero, so it would form until it had pushed the Fermi level back.", "The size correction reaches 2.2 eV, so the energy at a charge of +4 is less sure. Each charge's spin was chosen at a k-point that splits degenerate levels, and in PBEsol unless another came close there, so a higher one may be the true one. Only its likeliest places were calculated, so a lower one may have been missed. Only the nearest neighbours are listed, so longer bonds may be left out. In such a compound of V, HSE06's gap may be too wide as well as too narrow, and the levels' depths err with it. The edges' error also passes into the formation energies of charged states, and of those with a shallow or localised carrier."]}, "run_times": {"this_property": ["Our DFT code, HSE06 single point with band energies (40 atoms, 3×3×3 k-mesh, bands at 1 k-point): 2.8 min on 32 vCPUs (AMD EPYC).", "Our DFT code, r²SCAN single point with band energies (40 atoms, 32 k-points, bands at 4 k-points): 17 s on 4 vCPUs (AMD EPYC 9R45).", "Our DFT code, r²SCAN DFPT Γ-point phonons, permittivity and Born charges with their ground state (40 atoms, 3×3×3 k-mesh, further k-points of its own for the field's response): 12 min on 4 vCPUs (Intel Xeon Platinum 8259CL).", "pydefect, finite-size charge corrections, 20 runs: 1 to 3 s each on 4 vCPUs (AMD EPYC), summing to 43 s.", "Its runs, timed or not, include those on the perfect crystal, and any on an element, but not those behind its hull of competing phases."]}}